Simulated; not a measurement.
{"formula": "ZnNb4Te8", "space_group": "F-43m", "property": "orbital make-up of the electronic states", "method": {"name": "r²SCAN+rVV10, with Löwdin's projections of the states", "program": "our DFT code", "known_error": "In our tests on 61 crystals, our DFT code and VASP agreed within 0.05 eV on a centre and 1 point on a share nine times in ten, but another choice of orbitals often changes a share by 10 to 60% of itself, and typically moves a centre by 0.1 eV, or by 0.3 for an early metal's d and 0.7 for a metal's p."}, "notes": ["Our DFT code projects the states on free atoms' orbitals, made orthogonal by Löwdin's method, and our own script averages over energy, so counts and shares are approximate.", "A shell's centre is the mean energy of the middle 80% of its filled states, over all its element's atoms, and its marks are the means around their 10% and 90% points. Its count includes its share of the bonds, so a formally empty shell has one too.", "In our tests against measurement (in arXiv:1505.05245 and arXiv:2007.11150), r²SCAN put the d states of Zn and Cd 1.6 to 3.2 eV too high.", "Energies are from the valence-band top, and states are counted down to −17 eV. A shell may have gaps between its marks, so its centre is a mean and needn't be a level. Weight in a distant band can pull a mark far out, and the centre too.", "The shares of the highest filled and the lowest empty state are means over any states that are degenerate with them. Those within 0.3 eV can differ, since a flatter band nearby can outweigh that state.", "The rest of the states lies in shells that aren't named, such as most elements' outer s, or in no orbital, as between the atoms. Most metals' empty p shells aren't projected on, so their neighbours' counts and shares take in part of that weight.", "These states are calculated without spin–orbit coupling, which would split Te 5p, and could mix or swap the make-up of the band edges.", "The remaining notes are on the crystal's structure and ground state.", "r²SCAN+rVV10 can choose the wrong magnetic order, or give one to a crystal that really has none."], "caution": "The crystal's structure or ground state is in some doubt; see the notes after the results.", "structure": {"cell": {"a": 11.188}, "sites": [["Zn", "4a", 0, 0, 0], ["Nb", "16e", 0.3975, 0.3975, 0.3975], ["Te", "16e", 0.1352, 0.1352, 0.1352], ["Te", "16e", 0.6366, 0.6366, 0.6366]], "relaxed_in": "r²SCAN+rVV10", "starting_structure": "a guess, made by putting other elements into another crystal's structure, and relaxing or resizing it with learned potentials"}, "values": {"filled_shells": {"Zn 3d": {"electrons_per_atom": 10.0, "centre_eV": -7.07, "lower_mark_eV": -7.2, "upper_mark_eV": -7.0}, "Nb 4d": {"electrons_per_atom": 4.2, "centre_eV": -2.24, "lower_mark_eV": -6.3, "upper_mark_eV": -0.4}, "Te 5s": {"electrons_per_atom": 1.8, "centre_eV": -11.19, "lower_mark_eV": -12.0, "upper_mark_eV": -8.0}, "Te 5p": {"electrons_per_atom": 4.3, "centre_eV": -2.79, "lower_mark_eV": -4.8, "upper_mark_eV": -0.9}}, "shares_within_0.3_eV_of_the_valence_band_top_percent": {"Te 5p": 53, "Nb 4d": 42, "Te 5s": 1, "the rest": 4}, "shares_within_0.3_eV_of_the_conduction_band_bottom_percent": {"Nb 4d": 82, "Te 5p": 13, "Te 5s": 1, "the rest": 4}, "shares_of_the_highest_filled_state_percent": {"Te 5p": 66, "Nb 4d": 28, "Te 5s": 1, "Zn 3d": 1, "the rest": 5}, "shares_of_the_lowest_empty_state_percent": {"Nb 4d": 79, "Te 5p": 14, "the rest": 6}}, "ground_state": {"method": "r²SCAN+rVV10", "program": "our DFT code", "energy_above_hull_meV_per_atom": 20, "magnetic_order": "ferrimagnetic"}, "notes_on_the_results": {"notes": ["The remaining notes are on the crystal's structure and ground state.", "In its magnetic order, a distortion shifts atoms by up to 0.01 Å, which is averaged out in the structure that is given.", "Calculated moments can open a gap as narrow as this crystal's in one that is really a metal, as r²SCAN's do in TaSe₂, though a real gap may also be wider."]}, "run_times": {"this_property": ["Our DFT code, r²SCAN+rVV10 single point with density of states, 2 runs (13 atoms, 5×5×5 k-mesh, 9×9×9 k-mesh for the density of states, spin-polarised): 96 s to 2.3 min each on 16 vCPUs (AMD EPYC)."]}}